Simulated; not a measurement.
{"material": "amorphous TiO₂", "defect": "As in place of Ti", "method": "These results are calculated by density functional theory, in the hybrid HSE06 unless a key names another functional. The film is modelled by 6 periodic cells, with no surface, which were chosen from 8 for a low energy and a wide gap. First the learned potential PET-MAD-S 1.6 quenched them from the melt at about 50 K/ps, with springs to keep hot anions from pairing. r²SCAN then aged each by keeping whichever of over 100 local disturbances lowered it, and r²SCAN+rVV10 relaxed it to zero stress. Plain r²SCAN then relaxed its atoms once more. Each site is a random Ti atom of a cell. The film only relaxes about the defect, and isn't melted or annealed with it, so an impurity that was there during growth may be bonded otherwise. Our plane-wave PAW DFT code relaxed each charge at fixed volume and spin, first in r²SCAN (500 eV) from distorted starts and from the neighbouring charges' structures, and then in HSE06 (450 eV) from the best of those, at Γ. Spin–orbit coupling and zero-point motion are left out. Charged cells have Kumagai and Oba's correction, and vertical levels that of Gake et al., both in our own code, with the film's dielectric constants from perturbation theory in r²SCAN, at Γ in one to three of its cells.", "known_error": "In our tests, mostly on vacancies, H and main-group guests in oxides and nitrides, a site's thermodynamic level in HSE06 moved by 0.05 eV in VASP at the same structures (root mean square), by 0.2 in a cell four times as large, and by 0.2 with 60% more starts, which moved a mean of six sites by 0.1. Most hardly moved, and a few by 1 eV or more. Those starts moved HSE06's vertical levels by 0.4 eV, and formation energies in both HSE06 and r²SCAN by 0.2, apart from two sites in Si₃N₄. Where we compared them, HSE06's gaps of such cells lay from about 1.5 eV under measured ones (SiO₂ and AlN) to about 1 over (Nb₂O₅), so whether a level near an edge is in a real film's gap isn't settled.", "check_against_measurements": "In HSE06, eleven vertical levels in amorphous oxides were 0.9 eV from measured absorption, photoemission and detrapping energies (root mean square), which misses our bar of 0.6, though an absorption also has the attraction that these leave out. The error in a change was 1.2 eV, against 2.1 for predicting none. HSE06's thermodynamic levels in two silicate glasses failed against redox potentials in melts: under 80% of pairs were in order, and changes were worse than predicting none. A melt compensates each charge and these cells don't, and the errors follow the defect's charge, by about 1 eV for each unit.", "definitions": "A level is the Fermi level at which two relaxed charges are equal in energy, whatever barrier lies between them. A vertical level keeps the atoms of its first charge, and has no attraction between electron and hole. Each method's edges are its own highest filled and lowest empty levels of the same cell with nothing added. They can be tail states, and they and the film's own traps can lie on the miscoordinated atoms that a fast quench leaves. U is the level at which a charge gains an electron less that at which it loses one. It is given only at sites where every carrier is on or beside the defect, and the spin on the As changes in both steps with no bond between anions made or broken, so its mean needn't be the difference of the mean levels. A carrier counts as spread if under about half of it lies in a sphere of 15 atoms' volume. So small a cell can't hold a shallow, hydrogen-like state. A state with no unpaired electron is spin-restricted. Each method has its own state of each charge, which is the lowest that it found, except that one with a spread carrier has to be 0.7 eV lower to count, and one with a carrier trapped elsewhere 0.5 eV. Charges that weren't tried can be lower, as the film itself can trap further carriers. A bond is any contact within 0.45 Å of the covalent radii's sum that no third atom bridges at over 80°. Formation energies have the Fermi level at the method's own valence edge, and exchange atoms with black As and ω-Ti. They leave out what the glass itself gained, where undoing the defect shows a gain. If the As held all the change, its formal valence would be the charge plus 4. An atom's spin or share is that in its Voronoi cell.", "charges_tried": ["+1", "0", "−1"], "site": "2 of 6", "place_angstrom": [2.29, 7.95, 7.55], "bonds_of_the_Ti_that_was_there_in_r2scan": "O at 1.79, O at 1.93, O at 1.96, O at 1.99, O at 2.03, O at 2.15 Å", "the_host_cells_atoms_by_number_of_bonds_in_r2scan": {"O": {"2": 16, "3": 46, "4": 10}, "Ti": {"5": 8, "6": 26, "7": 2}}, "structure_before_relaxing_made_from_the_r2scan_host": {"lattice_angstrom": [[10.793, -0.065, -0.27], [-0.067, 10.968, -0.284], [-0.276, -0.288, 10.715]], "positions_angstrom": {"O1": [7.68, 6.9, 1.8], "O2": [7.91, 8.21, 5.47], "O3": [10.62, 1.47, -0.19], "O4": [2.48, 8.18, 9.56], "O5": [7.06, 0.1, 5.81], "O6": [9.34, 9.24, 10.44], "O7": [0.48, 2.34, 2.52], "O8": [8.64, 2.74, 4.87], "O9": [9.69, 10.28, 5.7], "O10": [10.11, 0.92, 4.14], "O11": [2.57, 9.88, 7.36], "O12": [8.84, 8.46, 7.78], "O13": [8.07, 4.98, 10.7], "O14": [4.33, 8.24, 6.93], "O15": [4.32, 9.82, 9.29], "O16": [4.97, 2.05, 4.67], "O17": [9.86, 8.01, 3.84], "O18": [8.25, 10.81, 8.24], "O19": [2.88, 0.3, 4.16], "O20": [3.62, 3.24, 7.32], "O21": [2.43, 6.11, 8.13], "O22": [8.29, 9.58, 2.93], "O23": [10.29, 6.23, 5.7], "O24": [3.7, 8.66, 4.06], "O25": [3.19, 6.56, 1.28], "O26": [7.42, 1.4, 3.32], "O27": [0.3, 3.58, 5.52], "O28": [8.16, 3.48, 1.76], "O29": [2.38, 2.29, 10.95], "O30": [8.43, 4.74, 6.47], "O31": [6.6, 2.62, 6.76], "O32": [1.12, 6.57, 0.01], "O33": [5.7, 4.17, 8.3], "O34": [7.05, 7.51, 9.61], "O35": [1.03, 5.68, 3.93], "O36": [1.36, 1.11, 6.26], "O37": [6.39, 9.19, 7.71], "O38": [5.96, 7.65, 3.84], "O39": [5.81, 10.2, 2.46], "O40": [5.01, 2.38, 9.98], "O41": [9.69, 2.17, 7.36], "O42": [9.18, 0.67, 1.75], "O43": [7.97, 2.4, 9.58], "O44": [7.0, 10.34, -0.1], "O45": [4.77, 6.48, 9.31], "O46": [5.75, 0.61, 8.55], "O47": [2.72, 3.16, 4.46], "O48": [0.59, 8.34, 7.14], "O49": [8.39, 5.83, 3.86], "O50": [1.73, 4.38, 1.92], "O51": [5.93, 4.85, 0.42], "O52": [4.22, 0.58, 0.74], "O53": [0.42, 10.17, 2.49], "O54": [2.4, 7.18, 5.72], "O55": [1.58, -0.3, 0.36], "O56": [0.13, 0.1, 8.54], "O57": [4.55, 3.57, 2.22], "O58": [5.46, 7.79, 1.02], "O59": [10.3, 5.99, 1.4], "O60": [1.02, 9.45, 4.84], "O61": [9.71, 6.04, 8.53], "O62": [3.93, 5.65, 4.1], "O63": [3.25, 9.34, 1.69], "O64": [4.84, 5.87, 6.65], "O65": [3.21, 4.57, 9.9], "O66": [4.19, 0.79, 6.79], "O67": [9.92, 4.03, 3.16], "O68": [1.45, 7.81, 3.03], "O69": [10.62, 3.69, 10.07], "O70": [6.11, 4.32, 4.86], "O71": [7.11, 6.44, 7.26], "O72": [6.73, 1.64, 0.95], "Ti73": [6.8, 1.71, 5.08], "Ti74": [9.37, 1.26, 8.88], "Ti75": [3.12, 1.49, 5.43], "Ti76": [2.88, 6.72, -0.52], "Ti77": [1.0, 2.9, 0.78], "Ti78": [0.69, 7.38, 4.84], "Ti79": [9.46, 4.66, 4.98], "Ti80": [4.55, 10.14, 7.52], "Ti81": [5.34, 11.38, 10.14], "Ti82": [0.75, 10.3, 6.89], "Ti83": [3.88, 4.9, 8.06], "Ti84": [4.17, 7.09, 5.09], "Ti85": [10.0, 9.93, 3.7], "Ti86": [7.85, 7.73, 3.62], "Ti87": [5.73, 7.37, 8.01], "Ti88": [4.15, 3.65, 0.41], "Ti89": [9.19, 2.19, 3.0], "Ti90": [4.51, 3.84, 3.96], "Ti91": [1.5, 6.31, 1.97], "Ti92": [8.02, 9.75, 6.44], "Ti93": [6.54, 4.63, 6.6], "Ti94": [3.15, 10.07, -0.01], "Ti95": [9.02, 6.75, 7.08], "Ti96": [10.62, 10.78, 0.53], "Ti97": [1.13, 3.84, 3.64], "Ti98": [7.22, 3.37, 0.14], "Ti99": [9.9, 5.3, 10.18], "Ti100": [4.94, 8.68, 2.54], "Ti101": [7.38, 0.04, 2.01], "Ti102": [5.18, 2.3, 7.91], "Ti103": [6.54, 6.63, 0.21], "Ti104": [10.45, 1.89, 5.76], "Ti105": [2.18, 9.62, 3.31], "Ti106": [7.88, 9.18, 9.34], "Ti107": [8.73, 5.3, 2.02], "As108": [2.29, 7.95, 7.55]}}, "gap_in_hse06_ev": 4.27, "gap_in_r2scan_ev": 3.01, "levels": [{"charges": "+1/0", "above_valence_edge_in_hse06_ev": 3.52, "below_conduction_edge_in_hse06_ev": 0.75, "above_valence_edge_in_r2scan_ev": 2.65}, {"charges": "0/−1", "above_valence_edge_in_hse06_ev": 2.41, "below_conduction_edge_in_hse06_ev": 1.87, "above_valence_edge_in_r2scan_ev": 1.64}, {"charges": "+1/−1", "above_valence_edge_in_hse06_ev": 2.96, "below_conduction_edge_in_hse06_ev": 1.31, "above_valence_edge_in_r2scan_ev": 2.15}], "vertical_levels": [{"from_charge": "0", "to_charge": "+1", "above_valence_edge_in_hse06_ev": 1.74, "below_conduction_edge_in_hse06_ev": 2.53}, {"from_charge": "0", "to_charge": "−1", "above_valence_edge_in_hse06_ev": 3.84, "below_conduction_edge_in_hse06_ev": 0.43}, {"from_charge": "−1", "to_charge": "0", "above_valence_edge_in_hse06_ev": 0.97, "below_conduction_edge_in_hse06_ev": 3.3}], "u_by_charge_in_hse06_ev": {"0": -1.12}, "states_in_hse06": [{"charge": "+1", "unpaired_electrons": 0, "lowest_of_the_charges_tried_at_fermi_levels": "below 2.96 eV", "formation_energy_in_r2scan_ev": 4.56, "correction_included_in_hse06_ev": 0.02, "bonds_of_the_added_As": "O at 1.75, O at 1.80, O at 1.84, O at 1.87, O at 1.88, O at 1.93 Å", "other_minima": [{"uncorrected_energy_over_this_in_hse06_ev": 0.14, "unpaired_electrons": 0}], "unpaired_electrons_tried_in_either_method": [0], "starts": {"HSE06": 2, "r²SCAN": 7}, "largest_force_ev_per_angstrom": 0.037, "relaxed_positions_of_atoms_that_moved_over_0.15_angstrom": {"O14": [4.25, 8.18, 7.19], "O21": [2.47, 6.26, 8.06], "O48": [0.71, 8.29, 7.28]}}, {"charge": "0", "unpaired_electrons": 1, "carriers": "on or beside the defect", "formation_energy_in_r2scan_ev": 7.22, "bonds_of_the_added_As": "O at 1.73, O at 1.78, O at 1.87, O at 1.94 Å", "atoms_with_most_spin": [{"atom": "As108", "spin": 0.33}, {"atom": "O21", "spin": 0.19, "from_the_added_atom_angstrom": 1.9, "bonds": "As at 1.87, Ti at 1.97, Ti at 2.12 Å"}, {"atom": "O11", "spin": 0.18, "from_the_added_atom_angstrom": 1.9, "bonds": "As at 1.94, Ti at 1.96, Ti at 2.02 Å"}], "unpaired_electrons_tried_in_either_method": [1], "starts": {"HSE06": 1, "r²SCAN": 13}, "largest_force_ev_per_angstrom": 0.032, "relaxed_positions_of_atoms_that_moved_over_0.15_angstrom": {"O2": [7.75, 8.37, 5.37], "O4": [2.49, 8.21, 9.84], "O11": [2.63, 9.77, 7.13], "O14": [4.68, 8.36, 6.62], "O15": [4.23, 9.91, 9.17], "O37": [6.45, 9.24, 7.83], "O55": [1.61, -0.18, 0.46], "Ti84": [4.33, 7.16, 5.01], "As108": [2.28, 7.88, 7.41]}}, {"charge": "−1", "unpaired_electrons": 0, "carriers": "on or beside the defect", "lowest_of_the_charges_tried_at_fermi_levels": "above 2.96 eV", "formation_energy_in_r2scan_ev": 8.86, "correction_included_in_hse06_ev": 0.04, "bonds_of_the_added_As": "O at 1.81, O at 1.82, O at 1.82 Å", "unpaired_electrons_tried_in_either_method": [0, 2], "starts": {"HSE06": 1, "r²SCAN": 18}, "largest_force_ev_per_angstrom": 0.019, "relaxed_positions_of_atoms_that_moved_over_0.15_angstrom": {"O2": [7.61, 8.42, 5.33], "O4": [2.58, 8.07, 10.1], "O11": [2.6, 10.04, 7.17], "O13": [8.27, 5.1, 10.79], "O14": [4.69, 8.41, 6.55], "O15": [4.2, 9.84, 9.19], "O17": [9.8, 8.03, 4.0], "O20": [3.56, 3.24, 7.5], "O21": [2.19, 5.81, 7.81], "O25": [3.36, 6.74, 1.83], "O32": [1.41, 6.47, 0.3], "O35": [1.01, 5.67, 4.08], "O37": [6.44, 9.19, 7.85], "O38": [5.83, 7.45, 3.73], "O39": [5.91, 9.84, 2.28], "O45": [4.58, 6.59, 9.07], "O48": [0.61, 8.21, 7.01], "O51": [6.12, 4.82, 0.33], "O58": [5.32, 7.54, 0.76], "O59": [10.37, 6.06, 1.57], "O61": [9.84, 6.07, 8.69], "O65": [3.32, 4.72, 10.06], "O68": [1.37, 7.83, 3.18], "O69": [10.7, 3.73, 10.22], "Ti76": [3.56, 6.88, -0.03], "Ti78": [0.64, 7.43, 4.97], "Ti84": [4.31, 7.11, 5.03], "Ti87": [5.71, 7.42, 7.86], "Ti91": [1.6, 6.3, 2.17], "Ti95": [9.07, 6.63, 7.23], "Ti98": [7.28, 3.22, 0.14], "Ti99": [10.21, 5.42, 10.35], "Ti100": [4.86, 8.42, 2.42], "Ti103": [6.84, 6.52, 0.23], "As108": [2.26, 7.59, 7.47]}}]}